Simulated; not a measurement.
{"formula": "MgPd7Au4", "space_group": "P-1", "property": "electric field gradients and quadrupole couplings", "method": {"name": "r²SCAN", "program": "our DFT code", "known_error": "These runs use's own PAW data, which differ from the ground state's."}, "notes": ["The gradients are for atoms at rest. Vzz is the tensor's principal value of largest size. A coupling is the size of eQVzz/h, for the isotope's tabulated quadrupole moment Q (Stone, IAEA, INDC(NDS)-0833, 2021). A site's number counts its element's sites in the structure's order.", "Spin–orbit coupling is left out, which can move the gradients at and beside Au. In our tests it moved some heavy elements' by next to nothing, and Bi's in Bi₂Se₃ by over half."], "caution": "Some of these results are doubtful; see the notes after them.", "values": {"sites": {"Mg": {"Vzz_1e21_V_per_m2": 0.25, "asymmetry": 0.59, "isotope": "25Mg", "quadrupole_coupling_size_MHz": 1.21, "highest_NQR_line_MHz": 0.343}, "Pd1": {"Vzz_1e21_V_per_m2": 4.3, "asymmetry": 0.73, "isotope": "105Pd", "quadrupole_coupling_size_MHz": 68.7, "highest_NQR_line_MHz": 19.0}, "Pd2": {"Vzz_1e21_V_per_m2": 1.87, "asymmetry": 0.83, "isotope": "105Pd", "quadrupole_coupling_size_MHz": 29.8, "highest_NQR_line_MHz": 8.11}, "Pd3": {"Vzz_1e21_V_per_m2": 1.12, "asymmetry": 0.87, "isotope": "105Pd", "quadrupole_coupling_size_MHz": 17.9, "highest_NQR_line_MHz": 4.84}, "Pd4": {"Vzz_1e21_V_per_m2": -1.98, "asymmetry": 0.93, "isotope": "105Pd", "quadrupole_coupling_size_MHz": 31.6, "highest_NQR_line_MHz": 8.47}, "Au1": {"Vzz_1e21_V_per_m2": 1.22, "asymmetry": 0.78, "Vzz_axis": "at 55° to its shortest bond (to Pd)", "isotope": "197Au", "quadrupole_coupling_size_MHz": 16.1, "highest_NQR_line_MHz": 8.81}, "Au2": {"Vzz_1e21_V_per_m2": 5.16, "asymmetry": 0.44, "Vzz_axis": "along its bonds to Mg and Pd", "isotope": "197Au", "quadrupole_coupling_size_MHz": 68.3, "highest_NQR_line_MHz": 35.2}}}, "structure": {"cell": {"a": 4.886, "b": 5.631, "c": 7.471, "alpha": 78.52, "beta": 71.14, "gamma": 89.81}, "sites": [["Mg", "1a", 0, 0, 0], ["Pd", "1c", 0, 0.5, 0], ["Pd", "2i", 0.1689, 0.9183, 0.3284], ["Pd", "2i", 0.33, 0.3293, 0.6714], ["Pd", "2i", 0.4995, 0.2478, 0.9996], ["Au", "2i", 0.1696, 0.4203, 0.3304], ["Au", "2i", 0.3306, 0.8335, 0.6697]], "relaxed_in": "r²SCAN", "starting_structure": "a calculated one from the Alexandria database"}, "ground_state": {"method": "r²SCAN", "program": "our DFT code", "energy_above_hull_meV_per_atom": 6, "magnetic_order": "none"}, "notes_on_the_results": {"notes": ["At Au1, a coarser mesh of k-points changes the gradient by 17%.", "By Löwdin's projections in our DFT code, Au1's d orbitals hold 9.72 electrons, and dxy + dx²−y² − (dxz + dyz)/2 − dz² is 0.00, with z along the axis of Vzz; Au2's d orbitals hold 9.75 electrons, and dxy + dx²−y² − (dxz + dyz)/2 − dz² is −0.01, with z along the axis of Vzz. These counts move charge from anions to cations, so they compare only between sites with like neighbours, and to about 0.03 electron. A positive imbalance makes Vzz more positive, but uneven p orbitals, which aren't counted, often outweigh it.", "The gradient at Pd1, Pd2, Pd3 and Pd4 is what is left of large parts that cancel. In our repeats of gradients over 0.3 × 10²¹ V/m² that passed our other checks, our DFT code's and VASP's sizes differed by over a quarter at 3 of 36 sites of Pd.", "The gradient at Au1 and Au2 is less sure than the known error says. Those of linear gold(I) were 11 to 38% too small, and those of square-planar gold(III) up to 1.9 mm/s off, most of all where the measured one is near zero.", "At Mg, Pd1, Pd2, Pd3 and Pd4, a coarser mesh of k-points may change the gradient by up to a quarter, or by 0.04 × 10²¹ V/m² where it is small.", "Where the asymmetry is near 1, Vzz's sign and axis say little."]}, "run_times": {"this_property": ["Our DFT code, r²SCAN single point with electric field gradients (12 atoms, 1,056 k-points): 1.9 min on 16 vCPUs (Intel Xeon).", "Our DFT code, r²SCAN single point with electric field gradients on a coarser k-mesh as a check (12 atoms, 480 k-points): 52 s on 16 vCPUs (Intel Xeon).", "Our DFT code, r²SCAN single point (12 atoms, 480 k-points): 47 s on 16 vCPUs (Intel Xeon).", "Together these used 56 vCPU-minutes."]}}